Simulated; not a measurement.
{"formula": "K2In3GaI6", "space_group": "C2/m", "property": "Bader charges", "method": {"name": "r²SCAN+rVV10, with Bader's analysis of the density", "program": "our DFT code", "known_error": "In our tests on over 100 crystals, our DFT code's and VASP's mean charges of an element differed by 0.01 e in the median, and by about 0.3 e at most, in perchlorates, where our DFT code's match a calculation with all the electrons."}, "notes": ["Sites are numbered by element in the order of the structure's list, and are given only where an element's atoms differ by 0.05 e or more.", "A Bader charge is not an oxidation state: in a salt it's usually smaller, and in an alloy it also counts how the atoms share the space.", "Our own script averages the atoms' charges, and gives any maximum of the density on a bond between two like atoms of a non-metal or metalloid to those atoms.", "The values leave out spin–orbit coupling.", "The remaining notes are on the crystal's structure and ground state.", "The gap of a halide in r²SCAN+rVV10 is typically 25 to 35% too narrow, by our tests."], "structure": {"cell": {"a": 21.244, "b": 4.847, "c": 9.769, "beta": 103.66}, "sites": [["K", "4i", 0.336, 0, 0.1657], ["In", "2a", 0, 0, 0], ["In", "4i", 0.3308, 0, 0.6594], ["Ga", "2c", 0, 0, 0.5], ["I", "4i", 0.1587, 0, 0.5823], ["I", "4i", 0.167, 0, 0.0874], ["I", "4i", 0.4964, 0, 0.7373]], "relaxed_in": "r²SCAN+rVV10", "starting_structure": "a calculated one from the Alexandria database"}, "values": {"mean_charges_e": {"K": 0.82, "In": 0.64, "Ga": 0.57, "I": -0.68}, "charges_of_unlike_sites_e": {"I1": -0.68, "I2": -0.73, "I3": -0.65}, "mean_basin_volumes_Å3": {"K": 22.3, "In": 32.8, "Ga": 26.2, "I": 53.3}}, "ground_state": {"method": "r²SCAN+rVV10", "program": "our DFT code", "energy_above_hull_meV_per_atom": 75, "magnetic_order": "none"}, "run_times": {"this_property": ["Our DFT code, r²SCAN+rVV10 single point with Bader charges (12 atoms, 96 k-points): 27 s on 16 vCPUs (Intel Xeon)."]}}